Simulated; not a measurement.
{"formula": "Ni8GaAs2", "space_group": "C2/m", "property": "optical response and colour of a metal", "method": {"name": "r²SCAN", "program": "dft", "known_error": "In our tests on 21 metals, its reflectance near 633 nm missed the measured one by 4 percentage points in the median, but by 19 to 28 in copper, TiN and AuAl₂, and in an earlier test by 38 in VN."}, "notes": ["The spectrum is that of independent particles, without local fields or spin–orbit coupling. The free electrons' damping isn't calculated, but taken as 0.1 eV. The transitions between bands are smeared by 0.1 eV, and their lifetimes, which would smooth peaks and dips, are left out.", "A reflectance is a flat surface's at normal incidence, and the colour is that of its mirror reflection in daylight. They and ε are means over polarisations. The film is free-standing and has that mean ε, and the sunlight is AM1.5G. The sphere is far smaller than the wavelength, and a value for a range is a mean over photon energy.", "The lowest plasmon is taken as the first energy at which ε₁ rises through zero with an ε₂ under 2, or under 5 if that zero is sharp. The strongest peak of energy loss can lie far higher. Over 8 eV ε₁ often grazes zero, so the plasmon can be many eV wide, and another zero could have counted. Its energy hasn't been tested against measurement."], "values": {"unscreened_plasma_energy_of_free_electrons_eV": 3.64, "least_unscreened_plasma_energy_over_polarisations_eV": 3.13, "polarisation_of_plasmon_and_onset": "in the direction in which the crystal conducts best", "lowest_plasmon_eV": 18.58, "interband_onset_eV": null, "reflectance_percent": {"450 nm": 49, "550 nm": 57, "633 nm": 59, "650 nm": 59}, "permittivity_at_633_nm": {"ε1": -5.3, "ε2": 20}, "interband_ε2": {"0.5 eV": 79, "0.75 eV": 41, "1 eV": 40, "1.25 eV": 35, "1.5 eV": 28, "2 eV": 19, "3 eV": 10, "5 eV": 7.5}, "plasmonic_quality_−ε1/ε2_at_633_nm": 0.27, "colour_CIELAB": {"L*": 80, "a*": 0, "b*": 7, "C*": 7}, "sunlight_absorbed_by_an_opaque_piece_percent": 39, "daylight_through_a_10_nm_film_percent": 26, "width_of_hyperbolic_range_eV": 0.0, "absorption_of_a_small_sphere_in_water_um2_per_um3": {"400 to 700 nm": 20, "700 to 1350 nm": 4.7}, "mean_interband_ε2_from_800_to_2500_nm": 41}, "structure": {"cell": {"a": 13.255, "b": 3.629, "c": 5.715, "beta": 112.04}, "sites": [["Ni", "4i", 0.087, 0, 0.4619], ["Ni", "4i", 0.1748, 0, 0.9333], ["Ni", "4i", 0.3422, 0, 0.7636], ["Ni", "4i", 0.4651, 0, 0.2528], ["Ga", "2a", 0, 0, 0], ["As", "4i", 0.3059, 0, 0.3278]], "relaxed_in": "r²SCAN", "starting_structure": "a calculated one from the Alexandria database"}, "ground_state": {"method": "r²SCAN", "program": "dft", "energy_above_hull_meV_per_atom": 51, "magnetic_order": "none"}, "notes_on_the_results": {"notes": ["The free electrons' plasma energy is 3.64 eV (4.1 at 41° from c, 3.7 along b and 3.1 at 19° from a). The plasmon is given for light polarised in the direction in which the crystal conducts best. That polarisation's ε₁ first rises through zero at 3.32 eV, but with an ε₂ of 8.7 that is too damped to count as a plasmon. The lowest zero that is sharp, or has little loss, is the plasmon at 18.58 eV.", "For light polarised in the direction in which the crystal conducts best, the ε₂ of the transitions between bands is already over 1 at 0.3 eV, the lowest energy that is looked at, so no onset is given. A clear window, in which it stays under 1 just above the plasmon, is looked for only where the plasmon lies under 5 eV.", "At 633 nm, depending on the polarisation, the reflectance runs from 58 to 61%, a contrast of 3 points.", "The absorption of a small sphere of it in water has no strong, clear peak between 0.5 and 5 eV, but rises to 55 μm² per μm³ by 5 eV. The sphere's plasmon needs ε₁ near −3.5 and a small ε₂.", "From 5.69 eV to 6.99 eV, ε₁ is negative for one polarisation and positive for another, and that is the widest of several such stretches. But to count as hyperbolic it has to be larger in size than ε₂ in both, and no such range is 0.05 eV wide. Within that stretch it comes nearest at 6.44 eV, where ε is −0.89 + 6.2i at 22° from a and 1.3 + 7.9i at 44° from c.", "The remaining notes are on the crystal's structure and ground state.", "Another structure of this formula, one from Alexandria in space group Immm, lies 16 meV per atom below the crystal."]}, "run_times": {"this_property": ["r²SCAN single point with independent-particle optics (11 atoms, 480 k-points, 240-point k-mesh for the optics, 177 bands, k·p interpolation between the k-points): 57 s on 16 vCPUs (Intel Xeon)."]}}